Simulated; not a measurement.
{"formula": "SrInTaO5", "space_group": "C2/c", "property": "electronic permittivity and Born charges", "method": {"name": "HSE06 perturbation theory, with the ions held, on the structure from r²SCAN", "program": "dft", "known_error": "In our tests of HSE06 on 19 crystals without moments, the electronic permittivity was typically 2% from the measured one, and at worst 35% too low."}, "notes": ["The indices and the reflectance, at normal incidence, hold well below the gap and above the vibrations, and the polarisability is by Clausius and Mossotti's relation. A single permittivity is a mean over directions, and the single index and the reflectance follow from the mean electronic permittivity. The principal indices are listed lowest first, and the birefringence is their spread.", "Tensors have x along a and y in the plane of a and b, and a Born tensor is that of the atom at its site's listed position, with a row for each direction of the field. An element's sites are numbered in the structure's order.", "The structure's stability wasn't tested in HSE06.", "The values leave out spin–orbit coupling.", "The remaining notes are on the crystal's structure and ground state.", "In a wide-gap oxide of Ti, V, Nb, Ta, Mo or W, the gap in r²SCAN is typically 0 to 15% below the measured edge of absorption, by our tests."], "values": {"electronic_permittivity": 3.73, "refractive_index": 1.93, "principal_refractive_indices": [1.908, 1.93, 1.959], "birefringence": 0.051, "reflectance_below_the_gap": 0.101, "electronic_polarisability_Å3_per_formula_unit": 13.6, "electronic_permittivity_tensor": [[3.64, 0, -0.01], [0, 3.73, 0], [-0.01, 0, 3.84]], "born_charges_e": [{"site": "Sr", "mean": 2.52, "tensor": [[2.52, 0, 0.28], [0, 2.65, 0], [0.28, 0, 2.39]]}, {"site": "In", "mean": 3.16, "tensor": [[3.0, 0, 0.46], [0, 3.48, 0], [-0.09, 0, 3.01]]}, {"site": "Ta", "mean": 6.96, "tensor": [[6.86, 0.21, -0.85], [0.6, 6.25, 0.09], [0.06, 0.27, 7.76]]}, {"site": "O1", "mean": -2.94, "tensor": [[-1.93, 0, 1.7], [0, -1.72, 0], [1.77, 0, -5.17]]}, {"site": "O2", "mean": -2.36, "tensor": [[-1.77, 0.08, 0.12], [-0.15, -3.25, -0.64], [0, -0.77, -2.06]]}, {"site": "O3", "mean": -2.49, "tensor": [[-3.45, -0.71, -0.92], [-0.93, -2.08, -0.35], [-1.01, -0.35, -1.93]]}]}, "structure": {"cell": {"a": 7.091, "b": 9.601, "c": 7.678, "beta": 113.99}, "sites": [["Sr", "4e", 0, 0.3234, 0.25], ["In", "4e", 0, 0.6885, 0.25], ["Ta", "4a", 0, 0, 0], ["O", "4e", 0, 0.0516, 0.25], ["O", "8f", 0.0956, 0.196, 0.5801], ["O", "8f", 0.2068, 0.4515, 0.9198]], "relaxed_in": "r²SCAN", "starting_structure": "a guess, made by putting other elements into a known structure and scaling its cell"}, "ground_state": {"method": "r²SCAN", "program": "dft", "energy_above_hull_meV_per_atom": 105, "magnetic_order": "none"}, "run_times": {"this_property": ["HSE06 single point (16 atoms, 12 k-points): 11 s on 16 vCPUs (Intel Xeon).", "HSE06 DFPT permittivity and Born charges with their ground state (16 atoms, 12 k-points, further k-points of its own for the field's response): 2.5 min on 16 vCPUs (Intel Xeon).", "Together these used 43 vCPU-minutes."]}}